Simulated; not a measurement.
{"formula": "Mn4Nb2O9", "space_group": "P-3c1", "property": "the electronic and static permittivities, Born charges and optical vibrations at Γ", "method": {"name": "the dielectric response, starting from the crystal as relaxed in PBE", "program": "our DFT code", "run_in": "PBE", "as_run": ["Our DFT code calculated the response to a field and the vibrations at Γ by perturbation theory in PBE, for the relaxed crystal, in its magnetic order."], "by_quantity": ["birefringence: PBE, of the electrons alone, at long wavelengths; in size", "refractive index: PBE, of the electrons alone, at long wavelengths"], "in_general": "Perturbation theory gives the electronic permittivity and, except in most magnets, the Born charges. Where it can't take the ground state's functional, another stands in. Harmonic vibrations give the ions' part. Against measurements, r²SCAN's electronic permittivity was typically 5% off (HSE06's 2%), at worst 31% high or 66% low, and the top frequency 3%. Across 120 crystals, r²SCAN's static permittivity was typically 4% off below 20, and 21% above. Our DFT code gives the electrons' response and force constants. A repeat uses VASP. Our own scripts take slopes where runs give only forces or Berry phases, impose symmetry and sum rules, find the modes, and apply Gonze and Lee's formulas.", "caveats": ["In our tests r²SCAN's ε∞ was 7% above measurement in GaAs, but 29% in Cu₂O, whose band edge has d states."]}, "notes": ["Our DFT code calculated the response to a field and the vibrations at Γ by perturbation theory in PBE, for the relaxed crystal, in its magnetic order."], "caution": "Some of these results are doubtful; see the notes after them.", "values": {"electronic_permittivity": 7.64, "static_permittivity": 25.8, "refractive_index": 2.764, "birefringence": 0.152, "lowest_optical_vibration_at_Γ_in_cm⁻¹": 58, "highest_vibration_at_Γ_without_the_longitudinal_shift_in_cm⁻¹": 681, "highest_vibration_at_Γ_with_the_longitudinal_shift_in_cm⁻¹": 681}, "structure": {"cell": {"a": 5.294, "c": 14.45}, "sites": [["Mn", "4d", "1/3", "2/3", 0.0161], ["Mn", "4d", "1/3", "2/3", 0.3], ["Nb", "4c", 0, 0, 0.142], ["O", "6f", 0.2827, 0, 0.25], ["O", "12g", 0.0216, 0.3367, 0.9149]], "relaxed_in": "PBE", "starting_structure": "a measured one from the Crystallography Open Database"}, "notes_on_the_results": {"notes": ["Electronic permittivity ε∞, with the ions held: 7.92 in the plane of a and b and 7.09 along c, with a mean of 7.64. Well below the gap and above the vibrations, the mean gives a refractive index of 2.764, and the birefringence is 0.152, with the lower index for a field along c. In PBE, whose gaps are usually too narrow, the least direct gap is only 1.44 eV, so the index and the figures that follow from it may be too large. In our tests r²SCAN's ε∞ was 7% above measurement in GaAs, but 29% in Cu₂O, whose band edge has d states.", "Born charges in e, as means over directions: Mn1 +2.80, Mn2 +2.43 (principal values +1.84, +2.73 and +2.73), Nb +5.97, O1 −2.55 (principal values −3.23, −2.73 and −1.68), O2 −2.46 (principal values −4.15, −1.86 and −1.37).", "Static permittivity, with the ions free and the cell held: 24.3 in the plane of a and b and 28.9 along c, with a mean of 25.8. Of the 18.2 that the ions add to the mean, 3.10 comes from the vibration at 216 cm⁻¹ (kinetic energy 53% Mn and 46% O), 2.48 from that at 242 cm⁻¹ (66% O and 33% Nb) and 2.37 from that at 193 cm⁻¹ (82% Mn and 18% O). The lowest vibration that adds 0.1 or more is at 58 cm⁻¹ (43% Mn, 35% Nb and 22% O), and adds 0.56. The polar vibrations' mean frequency, weighted by what each adds and taken over inverse squares, is 177 cm⁻¹.", "Optical vibrations at Γ, without the longitudinal shift, run from 58 to 681 cm⁻¹, and number 87. The lowest one's kinetic energy is 43% Mn, 35% Nb and 22% O, and the highest one's 95% O. With the field that a long polar wave brings, the polar vibrations reach 671 cm⁻¹ at most, so the highest frequency is still the 681 of one that isn't polar."], "on_the_method": {"caveats": ["In PBE, whose gaps are usually too narrow, the least direct gap is only 1.44 eV, so the index and the figures that follow from it may be too large."]}}, "run_times": {"this_calculation": ["Our DFT code, PBE DFPT Γ-point phonons, permittivity and Born charges with their ground state (30 atoms, 72 k-points, 72-point k-mesh for the field's response in a reduced basis, spin-polarised): 35 min on 16 vCPUs (AMD EPYC)."]}}